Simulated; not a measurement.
{"title": "Br* + H* → HBr(g), at an adatom and the nearest rest atom (Si–Br and Si–H) on Si(111)-2×2 with adatoms", "sort": "recombinative desorption", "process": "epitaxy on Si from the vapour, or its doping, pretreatment or contamination", "equation": "Br* + H* → HBr(g)", "surface": "Si(111)-2×2 with adatoms: one adatom over a second-layer atom (the T4 site) and one rest atom in each 2×2 unit, as a model of the clean face's larger reconstruction. It is clean but for the reacting site. The site is an adatom and the nearest rest atom (Si and Si), of which the first bears Br and the second H. In the equation, * marks a group on the surface.", "series": [{"series": "recombinative desorption, as the reaction changes (crystal: Si; face: (111)-2×2 with adatoms; cover of the other sites: none; site: an adatom and the nearest rest atom)", "what_changes": "the reaction", "here": "Br* + H* → HBr(g), at an adatom and the nearest rest atom (Si–Br and Si–H)"}, {"series": "recombinative desorption, as the face changes (reaction: Br* + H* → HBr(g); crystal: Si; cover of the other sites: none)", "what_changes": "the face", "here": "(111)-2×2 with adatoms, at an adatom and the nearest rest atom (Si–Br and Si–H)"}, {"series": "recombinative desorption, as the crystal changes (reaction: Br* + H* → HBr(g); face: (111)-2×2 with adatoms; cover of the other sites: none; site: an adatom and the nearest rest atom)", "what_changes": "the crystal", "here": "Si, at an adatom and the nearest rest atom (Si–Br and Si–H)"}, {"series": "recombinative desorption, as the site's atoms change (reaction: Br* + H* → HBr(g); crystal: Si; face: (111)-2×2 with adatoms; cover of the other sites: none; site: an adatom and the nearest rest atom)", "what_changes": "the site's atoms", "here": "at an adatom and the nearest rest atom (Si–Br and Si–H)"}], "method": {"slab": "The slab has 8 atomic layers, and was built at the bulk's r²SCAN+rVV10 lattice constants. Its lowest two layers are held, as is the underside's ending of H. The top's reconstruction and cover were chosen, and weren't tested against others. For this record DFT relaxed all but the 36 held atoms of the slab's 113 (Si₉₉H₁₃Br), in a periodic cell of 13.31 by 13.31 Å at 60° (1.54 nm²) that is 27.5 Å high. Any DFT that went into making the slab beforehand, as for its lattice constants, was done in our DFT code, another plane-wave PAW code.", "dft": "Plane-wave PAW DFT in VASP 6.6.1, with a cutoff of 500 eV, a 2×2 mesh of k-points shifted from Γ by 0.5 and 0.5 of a step, Gaussian smearing of 0.02 eV and a dipole correction. Each gas is one molecule in a box, at the same cutoff. The PAW datasets are VASP's Br_GW, H_GW and Si, whose projectors are applied in real space on slabs. Structures were converged on r²SCAN+rVV10's own forces, to 0.03 eV/Å unless a doubt says otherwise, by our optimiser, in which a learned potential only chooses the next point. Each energy is then a single point from a fresh start, with its total moment held at a whole number. Where a closed shell on a slab had orbitals that polarise easily, or a narrow gap, a start with opposed moments was tried too, and a triplet if that won, if the gap was narrow or, in r²SCAN+rVV10, if one atom had filled and empty levels close together. A molecule with a small gap was tried at other total moments. Other methods began from r²SCAN+rVV10's moments, and on a slab kept an open shell's total. The lowest state is given, and that search can miss a lower one. The values in HSE06-D3(BJ), rev-vdW-DF2 and RPBE are such single points on r²SCAN+rVV10's structures, and not those methods' own minima or saddles. RPBE has no dispersion term, so can put a state that dispersion binds, as it does a large adsorbed molecule, far too high. Short launches in RPBE start each run, seed its spins, and print the charges of r²SCAN+rVV10's orbitals, which they then hold still. Their energies and forces, of which VASP can warn, aren't used.", "search": "Paths were searched with the potential PET-MAD (PET-MAD-S 1.6, learned from r²SCAN without spin), with D3(BJ) added. From 2 choices of reacting atoms it relaxed 109 poses with the bonds half made, tried to climb from 6 of them to saddles, and drove the bonds from 10 other starts, and found 14 paths, repeats included. One of the lowest paths was then tried in DFT. A lower path, or another reaction altogether, may exist.", "zero_point_terms": "They are harmonic, from the vibrations of 11 atoms at and around the reacting bonds, with all the others held. Each is for r²SCAN+rVV10's own states, and needn't suit a method whose value is between others. DFT's are from central differences of 0.03 Å, which soften the turning of an X–H, so that a free H₂'s or HF's reads up to about 200i cm⁻¹. "}, "known_errors": ["This sort of step missed our check against measurements. Against 6 measured barriers to the desorption of H₂ from Si, Ge and diamond, and of HCl and HBr from Ge, with zero-point terms added and the lowest of our mechanisms for each, r²SCAN+rVV10 was off by 0.33 eV on average (15% of their mean size), and too high in 4. On the same structures the error was 0.34 eV (15%) in HSE06-D3(BJ), 0.43 eV (19%) in rev-vdW-DF2, 0.49 eV (21%) in RPBE. Of 8 differences over 0.3 eV between those cases, r²SCAN+rVV10 had the right sign in 8, and was off by 0.63 eV (39%) on average. Most of the references rest on desorption peaks with an assumed prefactor, and are uncertain by about 15%. The largest misses, on diamond, are each for one mechanism. These checks, and any counts of repeated searches, are from calculations in our DFT code, another code. On our DFT code's structures for 81 cases, VASP's barriers and energies differed from that code's by a mean 0.016 eV in r²SCAN+rVV10 (1.4% of their mean size), by 0.009 eV or less in HSE06-D3(BJ) and RPBE (under 1%), and by 0.031 eV in rev-vdW-DF2 (3%). In the 38 quickest of 64 cases that were repeated whole, r²SCAN+rVV10's values differed by a median 0.013 eV (1%). But three of those searches ended with another path or site, and had values up to fourfold, or 1.5 eV, apart.", "In 94 random steps of this kind, a second search with two to four times the tries found a path more than 0.1 eV lower, or one with no barrier, in 6, where barriers averaged 1.0 eV. Six slower ones hadn't ended, and neither search can find a mechanism that wasn't among its routes.", "In our DFT code, a finer k-mesh moved barriers and reaction energies by under 0.01 eV on average (under 1%), and by 0.17 eV at most.", "Energies are electronic ones, extrapolated to no smearing, with no zero-point, thermal or entropy terms and no spin–orbit coupling. They hold for this slab and coverage, and the slab's size wasn't varied for this case."], "reacting_bonds": {"site_and_mechanism": "the two groups join and leave", "bonds_to_form": ["Br113–H112"], "bonds_to_break": ["Si3–H112"], "bonds_free_to_break_or_stay": ["Si110–Br113"]}, "outcome": "No saddle was found. The atoms were dragged into the product's bonding, and fell out of it when they were let go. So as far as it was followed, the step needs only the rise to the products apart. The rest of the way to the gas wasn't calculated.", "values": [{"quantity": "rise with no saddle", "definition": "The energy of the products apart less that of the surface before the step. r²SCAN+rVV10 found no saddle on the way. The other methods didn't test for one.", "eV": {"r²SCAN+rVV10": 2.74, "HSE06-D3(BJ)": 2.82, "rev-vdW-DF2": 2.5, "RPBE": 2.29}, "agreement": "The slab's 3 methods with dispersion span 0.32 eV, or 12% of r²SCAN+rVV10's value.", "zero_point_term_to_add_eV": {"r²SCAN+rVV10": -0.1}}, {"quantity": "reaction energy", "definition": "The energy of the products apart less that of the surface before the step. It's negative where the step releases energy. The surface after is the lowest of 2 relaxed forms.", "eV": {"r²SCAN+rVV10": 2.74, "HSE06-D3(BJ)": 2.82, "rev-vdW-DF2": 2.5, "RPBE": 2.29}, "agreement": "The slab's 3 methods with dispersion agree on the sign, and span 0.32 eV, or 12% of r²SCAN+rVV10's value. RPBE, without dispersion, has the same sign as r²SCAN+rVV10.", "zero_point_term_to_add_eV": {"r²SCAN+rVV10": -0.1}}], "notes": ["HSE06-D3(BJ)'s exact exchange is on VASP's coarser grid (PRECFOCK = Fast). "], "states": {"about": "All of these are r²SCAN+rVV10's, unless a key names another method. An atom's number is its place in the cell, and a bonded neighbour is any atom within about 1.3 times the sum of the covalent radii, which at a saddle can be a mere contact. Energies count from the surface before the step, with any arriving gas far away. Stiff vibrations are the harmonic ones above 1300 cm⁻¹, of the atoms around the reacting bonds alone. A slab's gap and edges are those of the whole thin slab at its k-points, surface states and underside included, so they aren't the material's own. Those points omit Γ, so they can overstate even the slab's gap, and serve only to compare states. Where a molecule has no bound empty level, its LUMO is a state of its box. The dipole is the whole cell's, and is positive where its positive end is on top. Bader's charges are left out where their basins were doubtful, and on a slab with covalent bonds between like atoms, where their signs can mislead. Hirshfeld's are on another scale, and are usually several times smaller. ", "in_order": [{"state": "the surface before the step", "is": "a minimum", "energy_eV": 0.0, "lengths_Å": {"Br113–H112": 4.85, "Si3–H112": 1.49, "Si110–Br113": 2.24}, "stiff_vibrations_per_cm": [2156], "bonded_neighbours_Å": {"Si3": "H112 1.49, Si15 2.34, Si17 2.34, Si14 2.34", "Si110": "Br113 2.24, Si2 2.46, Si6 2.46, Si4 2.46, Si16 2.64", "H112": "Si3 1.49", "Br113": "Si110 2.24"}, "hirshfeld_charges_e": {"Si3": 0.05, "Si110": 0.09, "H112": -0.07, "Br113": -0.12}, "gap_eV": {"r²SCAN+rVV10": 0.71, "HSE06-D3(BJ)": 1.01}, "band_edges_from_the_vacuum_eV": {"r²SCAN+rVV10": {"highest_filled": -5.22, "lowest_empty": -4.51}, "HSE06-D3(BJ)": {"highest_filled": -5.36, "lowest_empty": -4.34}}, "dipole_e_Å": -0.32}, {"state": "the path's start", "is": "a minimum", "energy_eV": 0.0, "lengths_Å": {"Br113–H112": 4.85, "Si3–H112": 1.49, "Si110–Br113": 2.24}}, {"state": "the path's end", "is": "no minimum, but the point to which the atoms were dragged", "energy_eV": 2.57, "lengths_Å": {"Br113–H112": 1.43, "Si3–H112": 3.59, "Si110–Br113": 4.39}}, {"state": "the surface after the step", "is": "a minimum", "bonded_neighbours_Å": {"Si3": "Si15 2.35, Si17 2.35, Si14 2.35", "Si110": "Si16 2.40, Si2 2.47, Si4 2.47, Si6 2.47"}, "hirshfeld_charges_e": {"Si3": -0.12, "Si110": 0.06}, "gap_eV": {"r²SCAN+rVV10": 0.78, "HSE06-D3(BJ)": 1.11}, "band_edges_from_the_vacuum_eV": {"r²SCAN+rVV10": {"highest_filled": -5.12, "lowest_empty": -4.34}, "HSE06-D3(BJ)": {"highest_filled": -5.24, "lowest_empty": -4.13}}, "dipole_e_Å": -0.23}, {"state": "the leaving gas", "is": "a molecule of HBr", "lengths_Å": {"Br113–H112": 1.42}, "stiff_vibrations_per_cm": [2647], "bonded_neighbours_Å": {"H112": "Br113 1.42", "Br113": "H112 1.42"}, "hirshfeld_charges_e": {"H112": 0.09, "Br113": -0.09}, "homo_lumo_gap_eV": {"r²SCAN+rVV10": 6.78, "HSE06-D3(BJ)": 7.31}}]}, "structures": {"about": "Positions in Å of the reacting groups and the atoms that hold them, with the vacuum along +z. The slab is periodic in its plane, so two bonded atoms may be printed a cell apart. The minima and saddles are r²SCAN+rVV10's.", "the path's start": "Si2 9.01 0.16 17.63; Si3 5.55 1.92 17.77; Si4 12.02 1.92 17.62; Si6 9.01 3.68 17.62; Si14 6.69 0.02 17.02; Si15 3.35 1.92 17.01; Si16 10.00 1.92 16.39; Si17 6.68 3.82 17.02; Si110 10.00 1.92 19.03; H112 5.54 1.92 19.27; Br113 9.97 1.93 21.27", "the surface after the step": "Si2 8.93 0.10 17.56; Si3 5.55 1.92 18.16; Si4 12.09 1.93 17.56; Si6 8.93 3.76 17.56; Si14 6.59 0.13 17.05; Si15 3.47 1.93 17.05; Si16 9.98 1.93 16.44; Si17 6.58 3.72 17.05; Si110 9.98 1.92 18.84"}, "run_times": ["relaxations with the learned potential PET-MAD and D3(BJ) (113 atoms): 42 s on 8 vCPUs (AMD EPYC).", "search for the step's paths with the learned potential PET-MAD and D3(BJ) (113 atoms): 1,912 s on 16 vCPUs (AMD EPYC).", "r²SCAN+rVV10 relaxation in VASP, with the learned potential PET-MAD choosing the steps, 3 runs (111 to 113 atoms): 1,035 to 2,124 s each on 32 vCPUs (AMD EPYC).", "r²SCAN+rVV10 single point in VASP, after a rough start in RPBE, 6 runs (111 to 113 atoms): 776 to 2,180 s each on 32 vCPUs (AMD EPYC, Intel Xeon).", "r²SCAN+rVV10 search for saddles and their ends in VASP, with the learned potential PET-MAD choosing the steps (113 atoms): 87,118 s on 32 vCPUs (AMD EPYC).", "r²SCAN+rVV10 relaxation of a molecule in VASP, with the learned potential PET-MAD choosing the steps (2 atoms): 60 s on 8 vCPUs (Intel Xeon).", "r²SCAN+rVV10 single point of a molecule in VASP, after a rough start in RPBE (2 atoms): 85 s on 8 vCPUs (Intel Xeon).", "rev-vdW-DF2 single point of a molecule in VASP, after a rough start in RPBE (2 atoms): 34 s on 8 vCPUs (Intel Xeon).", "RPBE single point of a molecule in VASP, after a rough start in RPBE (2 atoms): 23 s on 8 vCPUs (AMD EPYC).", "HSE06-D3(BJ) single point of a molecule in VASP, after a rough start in RPBE (2 atoms): 26 s on 8 vCPUs (Intel Xeon).", "rev-vdW-DF2 single point in VASP, after a rough start in RPBE, 2 runs (111 to 113 atoms): 454 to 1,128 s each on 32 vCPUs (AMD EPYC).", "RPBE single point in VASP, after a rough start in RPBE, 2 runs (111 to 113 atoms): 151 to 227 s each on 32 vCPUs (AMD EPYC, Intel Xeon).", "HSE06-D3(BJ) single point in VASP, after a rough start in RPBE, 2 runs (111 to 113 atoms): 1,967 to 3,072 s each on 32 vCPUs (Intel Xeon).", "r²SCAN+rVV10 force constants by finite differences in VASP, 2 runs (111 to 113 atoms): 8,178 to 10,647 s each on 32 vCPUs (Intel Xeon).", "r²SCAN+rVV10 force constants by finite differences in VASP (2 atoms): 333 s on 8 vCPUs (AMD EPYC)."]}